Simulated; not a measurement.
{"formula": "C5H2S4", "space_group": "P2_12_12_1", "property": "electric field gradients and quadrupole couplings", "method": {"name": "r²SCAN+rVV10", "program": "dft", "known_error": "In our tests on 74 crystals, 83 quadrupole couplings of various elements lay typically 10% from the measured ones, and within 25% four times in five, though small ones can be far off."}, "notes": ["The gradients are for atoms at rest. Vzz is the tensor's principal value of largest size. A coupling is the size of eQVzz/h, for the isotope's tabulated quadrupole moment Q (Stone, IAEA, INDC(NDS)-0833, 2021). A site's number counts its element's sites in the structure's order.", "Our tests had no ²H. Where water or a CH₃, NH₃ or NH₄ group turns, a measured coupling is an average, and can be far smaller."], "caution": "Some of these results are doubtful; see the notes after them.", "structure": {"cell": {"a": 3.861, "b": 9.185, "c": 18.895}, "sites": [["C", "4a", -0.0013, 0.0816, 0.0813], ["C", "4a", 0.0938, 0.4688, 0.4622], ["C", "4a", 0.1416, 0.0336, 0.147], ["C", "4a", 0.1511, 0.8852, 0.153], ["C", "4a", 0.1699, 0.3164, 0.1501], ["H", "4a", 0.2016, 0.4718, 0.5149], ["H", "4a", 0.2446, 0.8202, 0.1965], ["S", "4a", -0.0114, 0.8057, 0.0782], ["S", "4a", 0.0289, 0.7693, 0.4293], ["S", "4a", 0.223, 0.8296, 0.7042], ["S", "4a", 0.2473, 0.5141, 0.6721]], "relaxed_in": "r²SCAN+rVV10", "starting_structure": "a measured one from the Crystallography Open Database"}, "values": {"sites": {"C1": {"Vzz_1e21_V_per_m2": -1.63, "asymmetry": 0.64}, "C2": {"Vzz_1e21_V_per_m2": -1.79, "asymmetry": 0.51}, "C3": {"Vzz_1e21_V_per_m2": -1.63, "asymmetry": 0.6}, "C4": {"Vzz_1e21_V_per_m2": -1.77, "asymmetry": 0.59}, "C5": {"Vzz_1e21_V_per_m2": -2.16, "asymmetry": 0.56}, "H1": {"Vzz_1e21_V_per_m2": 2.9, "asymmetry": 0.1, "isotope": "2H", "quadrupole_coupling_size_MHz": 0.2, "highest_NQR_line_MHz": 0.155}, "H2": {"Vzz_1e21_V_per_m2": 2.98, "asymmetry": 0.09, "isotope": "2H", "quadrupole_coupling_size_MHz": 0.206, "highest_NQR_line_MHz": 0.159}, "S1": {"Vzz_1e21_V_per_m2": 16.4, "asymmetry": 0.43, "Vzz_axis": "at 43° to its shortest bond (to C)", "isotope": "33S", "quadrupole_coupling_size_MHz": 27.5, "highest_NQR_line_MHz": 14.2}, "S2": {"Vzz_1e21_V_per_m2": 18.3, "asymmetry": 0.87, "Vzz_axis": "at 39° to its shortest bond (to C)", "isotope": "33S", "quadrupole_coupling_size_MHz": 30.7, "highest_NQR_line_MHz": 17.2}, "S3": {"Vzz_1e21_V_per_m2": 18.4, "asymmetry": 0.85, "Vzz_axis": "along b", "isotope": "33S", "quadrupole_coupling_size_MHz": 30.8, "highest_NQR_line_MHz": 17.2}, "S4": {"Vzz_1e21_V_per_m2": -18.7, "asymmetry": 0.79, "Vzz_axis": "at 90° to its shortest bond (to C)", "isotope": "33S", "quadrupole_coupling_size_MHz": 31.4, "highest_NQR_line_MHz": 17.3}}}, "ground_state": {"method": "r²SCAN+rVV10", "program": "dft", "energy_above_hull_meV_per_atom": 247, "magnetic_order": "none"}, "notes_on_the_results": {"notes": ["By Löwdin's projections, S2's p orbital along the axis of Vzz holds 0.94 electrons, and the two across it 1.51 each on average; S3's p orbital along the axis of Vzz holds 0.92 electrons, and the two across it 1.50 each on average; S4's p orbital along the axis of Vzz holds 1.82 electrons, and the two across it 1.26 each on average. These counts move charge from anions to cations, so they compare only between sites with like neighbours, and to about 0.03 electron. In our tests such counts followed large changes of a gradient, but not always those of about 10%.", "Where the asymmetry is near 1, Vzz's sign and axis say little.", "The remaining notes are on the crystal's structure and ground state.", "In our tests on crystals of molecules, so narrow a gap in r²SCAN+rVV10 was typically 25 to 40% narrower than HSE06's, which may itself be too narrow."]}, "run_times": {"this_property": ["r²SCAN+rVV10 single point with electric field gradients (44 atoms, 64 k-points): 20 s on 16 vCPUs (AMD EPYC).", "r²SCAN+rVV10 single point (44 atoms, 64 k-points): 29 s on 16 vCPUs (AMD EPYC).", "Together these used 13 vCPU-minutes."]}}